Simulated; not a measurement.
{"step": "Si(CH3)2(N(C(CH3)(NCH3))(CH3))* → Si(CH3)(N(C(CH3)(NCH3))(CH3))* + CH3*", "face": "Ir(111)", "about": "Part of a network of reactions for the thermal atomic layer deposition of Ir on itself. The slab was cut from the crystal at rev-vdW-DF2's lattice (a = 3.859 Å), and is 11.1 Å thick, with its lowest 67% of atoms held. In rev-vdW-DF2's tests of this slab with Cl, CO and an adatom, a finer k-mesh than the energies' moved an energy of adsorption by up to 0.02 eV (1.0%), a wider cell (where the site was the same) by 0.05 eV (2.3%), and more held layers by 0.06 eV (2.9%), where the percentages are of those energies' mean size.", "method": "Plane-wave PAW DFT in our DFT code. rev-vdW-DF2 made the structures and vibrations, from starts that learned potentials proposed, and r²SCAN+rVV10, optB88-vdW and RPBE are single points on those structures. optB88-vdW is close kin to rev-vdW-DF2, so their agreement shows little, and RPBE has no dispersion, so it binds large fragments too weakly. A star marks what is adsorbed. Each fragment is alone in its cell on a clean face, where a film that grows is crowded and rough. Energies are electronic, with no zero-point energy unless they say so. The slab is Ir96, with its lowest 64 atoms held, in a cell of 1.03 nm² by 30 Å, with a dipole correction. Its k-mesh is 2×2 shifted for structures and 3×3 shifted for energies, which are extrapolated from a Gaussian smearing of 0.2 eV. Each energy had a search for lower electronic states. rev-vdW-DF2's also tested for a magnet, and the other methods have spin only where it found one. Wavenumbers are with the slab held still, so by the reduced mass the stretch of a bond to one of its atoms is too low, by up to about half where that atom is much the lighter. Reactants and products are each at their lowest found, and apart, from runs that aren't among those timed here. Atoms count as bonded within 1.22 times the sum of their covalent radii plus 0.1 Å, and hollows of different stacking aren't told apart.", "search": "The learned potential PET-MAD began 18 scans and 40 guesses with the bonds half made, and refined the lowest, which it also tried at 24 other places. Another learned potential climbed from 32 copies of the lowest tops. DFT tried 1 of the lowest paths, and a lower one may exist. Moves between sites and conformers are taken to be faster than the step. One calculator jumped between all these structures, which is the likely cause of any warning on its trajectory's energy.", "known_errors": ["Against 15 barriers of small molecules on Ru, Rh, Ir and NiAl, derived from measurements (three are those of functionals that match molecular beams, one of them RPBE), the mean absolute error was 0.41 eV (46% of the mean size) in rev-vdW-DF2, 0.50 (55%) in r²SCAN+rVV10, 0.35 (39%) in optB88-vdW and 0.16 (18%) in RPBE. On average rev-vdW-DF2 put the 7 from the gas 0.56 eV (77%) too low, the 5 splittings on the surface 0.29 eV (31%) too low and the 3 recombinations 0.28 eV (22%) too high. In rev-vdW-DF2, 29 differences between them of over 0.2 eV (0.87 on average) were 58% off, and 86% had the right sign. So rev-vdW-DF2 missed our pass mark (0.2 eV and 25%, with differences under 50% off and 85% right in sign). RPBE met it. Trends between faces are barely tested. No measured case had a halogen, a precursor or a large ligand, or was on Mo or a silicide.", "A random 162 steps were searched again on PET-MAD alone, about three times as hard and from another seed. In rev-vdW-DF2 its top was over 0.1 eV lower (about 14% of a typical barrier) in 24, and that much higher in 11. Only 10 of the lower ones were converged saddles that lead to the products, and those were at most 0.5 eV lower.", "As a test of the program alone, VASP made r²SCAN+rVV10 single points on the same structures for 1099 steps of smaller fragments without spin. Its barriers differed from our DFT code's by a mean 0.004 eV (0.6% of their mean size), and by at most 0.03."], "outcome": "On the lowest proposed path DFT couldn't converge this step's saddle, so the barrier is only an estimate, which may be too high or too low. The top is no stationary point: DFT relaxed it with its reacting coordinates held where PET-MAD's path was highest, and with springs on any other bond within the adsorbate that was about to part. ", "reaction_energy_eV": {"rev-vdW-DF2": -0.45, "r²SCAN+rVV10": -0.52, "optB88-vdW": -0.37, "RPBE": -0.5, "range": "0.15 eV, 33% of their mean size (0.15 eV without RPBE)", "signs": "agree"}, "in_rev-vdW-DF2": {"apart": {"Si(CH3)2(N(C(CH3)(NCH3))(CH3))*": "N to 1 Ir (×2); Si to 2 Ir", "CH3*": "C to 1 Ir", "Si(CH3)(N(C(CH3)(NCH3))(CH3))*": "N to 1 Ir (×2); Si to 3 Ir"}, "at_the_top": {"bonds_to_the_slab_Å": {"N5–Ir(s)": [2.09], "N11–Ir(s)": [2.23], "Si16–Ir(s)": [2.34, 2.44, 2.79], "C17–Ir(s)": [2.49]}, "own_bonds_Å": {"C1–N5": 1.47, "N5–C6": 1.31, "C6–C7": 1.5, "C6–N11": 1.42, "N11–C12": 1.49, "N11–Si16": 1.94, "Si16–C17": 2.05, "Si16–C21": 1.89}, "bader_charge_e": 0.66, "bader_charges_e": {"C1": 0.3, "N5": -1.06, "C6": 0.94, "C7": 0.02, "N11": -1.24, "C12": 0.28, "Si16": 2.26, "C17": -0.58, "C21": -0.67}, "work_function_eV": {"clean": 5.75, "with_it": 3.59}, "d_band_centre_of_the_bonded_atoms_when_clean_eV": -2.13, "largest_move_of_a_slab_atom_Å": 0.15, "structure_Å": "C1 0.00 0.00 2.94; H2 -0.11 0.96 2.42; H3 1.07 -0.25 2.94; H4 -0.37 0.12 3.97; N5 -0.76 -1.01 2.19; C6 -1.20 -2.06 2.84; C7 -0.69 -2.41 4.22; H8 0.13 -1.76 4.53; H9 -0.31 -3.44 4.22; H10 -1.49 -2.36 4.98; N11 -2.17 -2.92 2.29; C12 -2.29 -4.25 2.96; H13 -2.52 -4.14 4.03; H14 -3.10 -4.80 2.47; H15 -1.36 -4.83 2.81; Si16 -3.94 -2.19 1.97; C17 -3.70 -0.24 2.57; H18 -3.09 -0.54 3.45; H19 -3.19 0.65 2.18; H20 -4.71 0.05 2.88; C21 -4.91 -2.68 3.52; H22 -5.14 -3.75 3.53; H23 -4.40 -2.38 4.45; H24 -5.87 -2.14 3.46; Ir(s) -0.79 -0.74 0.12; Ir(s) -2.13 -3.13 0.07; Ir(s) -3.56 -0.65 0.12; Ir(s) -4.93 -3.11 0.07"}}, "run_times": ["a search for a fragment's poses with the learned potential PET-MAD (120 atoms): 848 s on 16 vCPUs (AMD EPYC).", "a search for a step's saddles with the learned potential PET-MAD (120 atoms): 2,489 s on 16 vCPUs (Intel Xeon).", "rev-vdW-DF2 search for a saddle and its ends in our DFT code, with the learned potential PET-MAD choosing the steps (120 atoms): 4,165 s on 16 vCPUs (AMD EPYC).", "rev-vdW-DF2 relaxation of a slab in our DFT code (96 atoms): 58 s on 16 vCPUs (AMD EPYC).", "rev-vdW-DF2 single point on a slab in our DFT code, with a search for lower electronic states, 3 runs (96 to 120 atoms): 37 to 1,985 s each on 16 vCPUs (AMD EPYC, Intel Xeon).", "r²SCAN+rVV10 single point on a slab in our DFT code, with a search for lower electronic states, 2 runs (96 to 120 atoms): 273 to 276 s each on 16 vCPUs (AMD EPYC).", "optB88-vdW single point on a slab in our DFT code, with a search for lower electronic states, 2 runs (96 to 120 atoms): 70 to 113 s each on 16 vCPUs (AMD EPYC).", "RPBE single point on a slab in our DFT code, with a search for lower electronic states, 2 runs (96 to 120 atoms): 52 to 250 s each on 16 vCPUs (AMD EPYC, Intel Xeon).", "searches for saddles and their ends with a learned potential, and not DFT (120 atoms): 23 s on one shared H100.", "rev-vdW-DF2 force constants of an adsorbate by finite differences in our DFT code, 4 runs (120 atoms): 1,150 to 3,519 s each on 16 vCPUs (AMD EPYC, Intel Xeon)."]}